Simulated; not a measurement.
{"formula": "Ba3Y2O6", "space_group": "I4/mmm", "property": "shifts of the vibrations at Γ with pressure", "method": {"name": "harmonic modes at Γ, from force constants by perturbation theory in r²SCAN, in cells with 2% less and more volume, with the shape and atoms relaxed", "program": "The DFT code, with our own scripts for the modes and their slopes", "known_error": "In our tests on 14 insulators without moments, half of 62 measured slopes, all under 10 cm⁻¹ per GPa, were met within 0.4, and nine in ten within 1.1."}, "notes": ["A Grüneisen parameter is −d ln ν/d ln V, and a slope is that times the frequency over the bulk modulus, both at zero pressure and 0 K.", "Under 50 cm⁻¹ neither a Grüneisen parameter nor a slope counts as a value, since a small error in the forces can change them much.", "In our tests, two codes' Grüneisen parameters differed by up to 0.15 for lines above 170 cm⁻¹, and mostly by up to 0.4 for those from 90 to 150, and none under 90 was compared. For a line near 90 cm⁻¹ that pressure softens fast, they were −5.9 and −4.4.", "Polar modes are taken at their transverse frequencies.", "Wavevectors q are in the reciprocal axes of the conventional cell.", "The remaining notes are on the crystal's structure and ground state.", "The gap in r²SCAN is typically 20 to 30% too narrow, by our tests."], "caution": "Some of these results are doubtful; see the notes after them.", "values": {"highest_mode_slope_cm-1_per_GPa": 6.5, "highest_mode_gruneisen_parameter": 1.04, "least_gruneisen_parameter_of_modes_from_50_cm-1": -0.05, "modes": [{"frequency_cm-1": 41, "symmetry": "Eg", "allowed_in": "Raman", "gruneisen_parameter": null, "slope_cm-1_per_GPa": null, "kinetic_energy_and_motion": "Ba 87%"}, {"frequency_cm-1": 43, "symmetry": "Eu", "allowed_in": "infrared", "gruneisen_parameter": null, "slope_cm-1_per_GPa": null, "kinetic_energy_and_motion": "Ba 55%, O 40%"}, {"frequency_cm-1": 89, "symmetry": "Eg", "allowed_in": "Raman", "gruneisen_parameter": 2.3, "slope_cm-1_per_GPa": 2.2, "kinetic_energy_and_motion": "Y 51%, O 49%"}, {"frequency_cm-1": 98, "symmetry": "Eu", "allowed_in": "infrared", "gruneisen_parameter": 0.9, "slope_cm-1_per_GPa": 1.0, "kinetic_energy_and_motion": "Ba 63%, O 35%"}, {"frequency_cm-1": 107, "symmetry": "A2u", "allowed_in": "infrared", "gruneisen_parameter": 3.6, "slope_cm-1_per_GPa": 4.3, "kinetic_energy_and_motion": "Ba 54%, O 31%, Y 16%"}, {"frequency_cm-1": 134, "symmetry": "A1g", "allowed_in": "Raman", "gruneisen_parameter": 1.4, "slope_cm-1_per_GPa": 2.0, "kinetic_energy_and_motion": "Ba 85%"}, {"frequency_cm-1": 140, "symmetry": "A2u", "allowed_in": "infrared", "gruneisen_parameter": 2.2, "slope_cm-1_per_GPa": 3.4, "kinetic_energy_and_motion": "Ba 80%"}, {"frequency_cm-1": 142, "symmetry": "B2u", "allowed_in": "neither Raman nor infrared", "gruneisen_parameter": 2.5, "slope_cm-1_per_GPa": 3.9, "kinetic_energy_and_motion": "O 100%"}, {"frequency_cm-1": 148, "symmetry": "A1g", "allowed_in": "Raman", "gruneisen_parameter": 1.8, "slope_cm-1_per_GPa": 2.9, "kinetic_energy_and_motion": "Y 67%, O 18%"}, {"frequency_cm-1": 154, "symmetry": "Eu", "allowed_in": "infrared", "gruneisen_parameter": 1.3, "slope_cm-1_per_GPa": 2.2, "kinetic_energy_and_motion": "O 46%, Y 33%, Ba 21%"}, {"frequency_cm-1": 176, "symmetry": "Eg", "allowed_in": "Raman", "gruneisen_parameter": -0.05, "slope_cm-1_per_GPa": -0.1, "kinetic_energy_and_motion": "O 70%, Y 17%"}, {"frequency_cm-1": 214, "symmetry": "B1g", "allowed_in": "Raman", "gruneisen_parameter": 1.83, "slope_cm-1_per_GPa": 4.3, "kinetic_energy_and_motion": "O 100%"}, {"frequency_cm-1": 238, "symmetry": "Eu", "allowed_in": "infrared", "gruneisen_parameter": 0.89, "slope_cm-1_per_GPa": 2.3, "kinetic_energy_and_motion": "O 72%, Y 27%"}, {"frequency_cm-1": 250, "symmetry": "Eg", "allowed_in": "Raman", "gruneisen_parameter": 1.19, "slope_cm-1_per_GPa": 3.3, "kinetic_energy_and_motion": "O 79%, Y 21%"}, {"frequency_cm-1": 300, "symmetry": "A2u", "allowed_in": "infrared", "gruneisen_parameter": 0.39, "slope_cm-1_per_GPa": 1.3, "kinetic_energy_and_motion": "O 55%, Y 41%"}, {"frequency_cm-1": 371, "symmetry": "A1g", "allowed_in": "Raman", "gruneisen_parameter": 0.69, "slope_cm-1_per_GPa": 2.8, "kinetic_energy_and_motion": "O 92%"}, {"frequency_cm-1": 464, "symmetry": "Eg", "allowed_in": "Raman", "gruneisen_parameter": 1.86, "slope_cm-1_per_GPa": 9.5, "kinetic_energy_and_motion": "O 92%; stretches Y–O"}, {"frequency_cm-1": 466, "symmetry": "Eu", "allowed_in": "infrared", "gruneisen_parameter": 1.84, "slope_cm-1_per_GPa": 9.4, "kinetic_energy_and_motion": "O 93%; stretches Y–O"}, {"frequency_cm-1": 571, "symmetry": "A1g", "allowed_in": "Raman", "gruneisen_parameter": 0.86, "slope_cm-1_per_GPa": 5.4, "kinetic_energy_and_motion": "O 88%; stretches Y–O"}, {"frequency_cm-1": 572, "symmetry": "A2u", "allowed_in": "infrared", "gruneisen_parameter": 1.04, "slope_cm-1_per_GPa": 6.5, "kinetic_energy_and_motion": "O 94%; stretches Y–O"}], "bulk_modulus_GPa": 91, "percent_change_of_axes_for_1_percent_of_volume": {"a": 0.3, "c": 0.4}}, "structure": {"cell": {"a": 4.374, "c": 21.475}, "sites": [["Ba", "2a", 0, 0, 0], ["Ba", "4e", 0, 0, 0.1828], ["Y", "4e", 0, 0, 0.3987], ["O", "4e", 0, 0, 0.3001], ["O", "8g", 0, 0.5, 0.0826]], "relaxed_in": "r²SCAN", "starting_structure": "a calculated one from the Materials Project"}, "ground_state": {"method": "r²SCAN", "program": "dft", "energy_above_hull_meV_per_atom": 48, "magnetic_order": "none"}, "notes_on_the_results": {"notes": ["Its harmonic spectrum, by frozen waves, has a mode of 83i cm⁻¹ at q = (1/2, 1/2, 0), so the crystal may distort at 0 K, and all of this is for the undistorted structure.", "The remaining notes are on the crystal's structure and ground state.", "Learned potentials relaxed some other structures of this formula and put them higher, and DFT didn't calculate them, so one may still be lower."]}, "run_times": {"this_property": ["r²SCAN relaxation in a fixed cell, 5 runs (11 atoms, 243 k-points): from 5 s (2 steps) to 10 s (5 steps) on 16 vCPUs (AMD EPYC), summing to 36 s.", "r²SCAN DFPT Γ-point phonons with their ground state, 3 runs (11 atoms, 72 k-points): 26 to 29 s each on 16 vCPUs (Intel Xeon), summing to 84 s.", "Together these used 32 vCPU-minutes."]}}